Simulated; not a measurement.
{"formula": "Ti4W", "space_group": "P2_1/m", "property": "orbital make-up of the electronic states", "method": {"name": "r²SCAN, with Löwdin's projections of the states", "program": "our DFT code", "known_error": "In our tests on 61 crystals, our DFT code and VASP agreed within 0.05 eV on a centre and 1 point on a share nine times in ten, but another choice of orbitals often changes a share by 10 to 60% of itself, and typically moves a centre by 0.1 eV, or by 0.3 for an early metal's d and 0.7 for a metal's p."}, "notes": ["Our DFT code projects the states on free atoms' orbitals, made orthogonal by Löwdin's method, and our own script averages over energy, so counts and shares are approximate.", "A shell's centre is the mean energy of the middle 80% of its filled states, over all its element's atoms, and its marks are the means around their 10% and 90% points. Its count includes its share of the bonds, so a formally empty shell has one too.", "Energies are from the Fermi level, and states are counted down to −17 eV. A shell may have gaps between its marks, so its centre is a mean and needn't be a level. Weight in a distant band can pull a mark far out, and the centre too.", "Densities of states are of both spins, and are converged to about 5%, except beside narrow peaks and in dips. Those at the Fermi level are averaged over about 0.1 eV, so beside a steep edge they take in its tail.", "The rest of the states lies in shells that aren't named, such as most elements' outer s, or in no orbital, as between the atoms. Most metals' empty p shells aren't projected on, so their neighbours' counts and shares take in part of that weight.", "These states are calculated without spin–orbit coupling, which would split W 5d."], "caution": "The crystal's structure or ground state is in some doubt; see the notes after the results.", "values": {"filled_shells": {"Ti 3d": {"electrons_per_atom": 2.9, "centre_eV": -1.24, "lower_mark_eV": -2.9, "upper_mark_eV": -0.2}, "W 5d": {"electrons_per_atom": 5.2, "centre_eV": -1.94, "lower_mark_eV": -3.3, "upper_mark_eV": -0.6}}, "states_at_the_fermi_level_per_eV_per_atom": 1.23, "mean_states_per_eV_per_atom_in_ranges_from_the_fermi_level": {"−1.5 to 0 eV": 1.41, "−0.3 to 0 eV": 1.26, "0 to 0.3 eV": 1.32, "0 to 1.5 eV": 1.01}, "shares_at_the_fermi_level_percent": {"Ti 3d": 74, "W 5d": 10, "the rest": 16}, "states_at_the_fermi_level_per_eV_per_atom_of_its_element": {"Ti 3d": 1.14, "W 5d": 0.61}}, "structure": {"cell": {"a": 5.234, "b": 4.623, "c": 7.104, "beta": 100.97}, "sites": [["Ti", "2e", 0.0418, 0.25, 0.3518], ["Ti", "2e", 0.2837, 0.25, 0.7356], ["Ti", "2e", 0.4583, 0.25, 0.1443], ["Ti", "2e", 0.8608, 0.25, 0.9261], ["W", "2e", 0.6492, 0.25, 0.541]], "relaxed_in": "r²SCAN", "starting_structure": "a calculated one from the Alexandria database"}, "ground_state": {"method": "r²SCAN", "program": "our DFT code", "energy_above_hull_meV_per_atom": 81, "magnetic_order": "antiferromagnetic", "kind_of_order_is_decided_in_this_method": false}, "notes_on_the_results": {"notes": ["Within 1.5 eV of the Fermi level the density of states, per eV and atom and averaged over about 0.1 eV, is highest (1.86) at −0.80 eV. It stays above half of that from −1.68 to +0.97 eV, which reaches beyond those 1.5 eV. Within 1.5 eV of the Fermi level it is lowest (0.49) at +1.35 eV.", "The remaining notes are on the crystal's structure and ground state.", "The magnetic order is undecided, since the lowest states are too close to rank with confidence. Only some starts reach its moments, and DFT often gives such a metal moments that the real one lacks, so this one's may not be real."]}, "run_times": {"this_property": ["Our DFT code, r²SCAN single point with density of states (20 atoms, 160 k-points, 882-point k-mesh for the density of states, spin-polarised): 2.5 min on 16 vCPUs (AMD EPYC)."]}}